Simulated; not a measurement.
{"what": "The passage of one Se atom through monolayer h-BN with a four-atom hole (one N and its three neighbours).", "series": ["Non-metal atoms through monolayer h-BN with a four-atom hole (one N and its three neighbours) (the atom changes)", "Se atoms through openings in monolayer h-BN (the opening changes)"], "method": "Plane-wave PAW DFT in VASP 6.6.1, with Gaussian smearing of 0.01 eV, and a correction of the energy for the cell's dipole. Structures, and every value that names no other method, are from r²SCAN+rVV10 on Γ alone, at its own lattice constant. Structures, paths and vibrations are on quicker settings (450 eV, coarser grids and softer datasets), and the values under energies are single points at 500 eV. At each minimum and top the next lower total moment was tried too. So was the next higher, if the free guest and the empty sheet have that much, if moments were opposed, or if the gap for turning a spin was under 1.2 eV. Where a low-lying state had two or more unpaired electrons on separate atoms, one start with those opposed was tried as well. The values of HSE06+D3(BJ), rev-vdW-DF2, RPBE+D3(0) are single points at those structures, from r²SCAN+rVV10's lowest spin state and any of another total within 0.4 eV, and not their own minima or saddles. D3 is added by the library dftd3, with no three-body term. The periodic cell is neutral, with one guest, and the sheet free-standing, with no substrate or field. Spin is collinear, with no spin–orbit coupling. Energies are static, with no zero-point or thermal terms, except where they say so.", "search": "The learned potential PET-MAD-S 1.6 proposed the structures: it dropped the atom on up to ten spots of each face (or of one, where they're alike) and put it at 16 random places in the sheet, all within 3.1 Å of the defect's middle. The minima and tops given here were then relaxed in r²SCAN+rVV10, with every atom free and the cell fixed, by our own optimiser. A hop's images were roughly relaxed across it, each with a spring to its proposed place, and its saddle was then converged with no spring. A saddle's order was tested only in the guest's own vibrations. The atom was also dropped into the widest channel in r²SCAN+rVV10 itself, and straight over the potential's best landing if that lay within the sheet and no other drop had reached it. The potential disfavours an unbonded atom, so DFT also tried it in the widest straight channel, which promised no lower way. The path is the lowest over all those hops, which may be joined through copies by symmetry. Hops that looked far lower than the highest weren't climbed. No path was tried on which the atom stays behind in place of one of the sheet's, or carries one away, so a lower route may exist.", "lab_check": "This kind missed its only measured barrier: r²SCAN+rVV10 gives 4.2 eV for H through flat graphene, four times the 1.0 eV that one lab infers for it (Sun et al., arXiv:1912.09220), perhaps of another process. H's binding to graphene is within 3% of a value inferred from its lifetime on graphite, and Si's bond in graphene's vacancy within 4% of its imaged length. Six of seven observed sites or moments are right. The exception is H on h-BN, which is seen on B in a thin film, and here rests unbonded. Nothing is checked for the chalcogenides, or for a barrier at a defect.", "known_errors": "The search can miss a lower path or minimum. Two random cases that were searched again, harder and from another seed, gave the same within 1 meV, which is too few to say how often. The cell's size is still untested for atoms. The other functionals are at the main one's lattice constant, so part of their spread is strain. In graphene and h-BN, RPBE gains about 0.8 eV for each Å by which the sheet's bonds lengthen in all, which can be most of a low barrier, and rev-vdW-DF2 a third of that. ", "definitions": "A minimum counts if the guest has pulled none of the sheet's atoms from its place and lies within 3.9 Å of the defect's axis, or else only where no other was found. A landing is the lowest such one that an atom dropped from that side relaxed into, which can lie within the sheet, or any lower one on the paths at over 0.5 Å from the middle on that side, if the way from there has the same top. A barrier is the path's top over that landing, so it leaves out the energy to get away again afterwards. The binding energy is the free atom's and the empty sheet's, less that of the deepest minimum that counts, which needn't lie on the path. A height is over the sheet's middle plane, as that lies about the atom. ", "empty_sheet": {"cell": "B33N35", "lattice_constant_A": 2.498, "faces_are_alike": true, "widest_straight_channel_radius_to_the_nuclei_A": 2.3, "buckling_A": 0.0, "cell_moment_muB": 0, "gap_between_the_cells_levels_at_Γ_eV": {"r²SCAN+rVV10": 2.36, "HSE06+D3(BJ)": 3.55}, "about": "It was relaxed from the lowest form that an earlier search, in our DFT code, had found from starts near the plain cut. One whose atoms have hopped to other sites could be lower.", "largest_move_as_the_opening_relaxed_A": 0.48}, "free_atom_moment_muB": {"r²SCAN+rVV10": 2.0, "HSE06+D3(BJ)": 2.0, "rev-vdW-DF2": 2.0, "RPBE+D3(0)": 2.0}, "outcome": "In r²SCAN+rVV10 no hump of the path rises 0.02 eV over its highest minimum, so that minimum is given as its top. In r²SCAN+rVV10 the top lies 6.0 eV under the free atom, so the barrier and any rate are only those of moving between two bound sites, and not of getting free. In r²SCAN+rVV10 the opening holds the atom 5.6 eV more tightly than the perfect sheet's face does, so getting away costs more than passing.", "energies": {"barrier_from_above_eV": {"r²SCAN+rVV10": 0.0, "HSE06+D3(BJ)": 0.0, "rev-vdW-DF2": 0.0, "RPBE+D3(0)": 0.0}, "binding_energy_eV": {"r²SCAN+rVV10": 6.05, "HSE06+D3(BJ)": 6.06, "rev-vdW-DF2": 5.06, "RPBE+D3(0)": 4.42}, "top_over_the_free_atom_eV": {"r²SCAN+rVV10": -6.02, "HSE06+D3(BJ)": -6.07, "rev-vdW-DF2": -5.0, "RPBE+D3(0)": -4.33}, "top_over_the_deepest_minimum_eV": {"r²SCAN+rVV10": 0.03, "HSE06+D3(BJ)": -0.01, "rev-vdW-DF2": 0.06, "RPBE+D3(0)": 0.09}, "deepest_minimum_over_an_adatom_on_the_perfect_sheet_eV": {"r²SCAN+rVV10": -5.6, "HSE06+D3(BJ)": -5.58, "rev-vdW-DF2": -4.39, "RPBE+D3(0)": -4.02}, "top_over_an_adatom_on_the_perfect_sheet_eV": {"r²SCAN+rVV10": -5.57, "HSE06+D3(BJ)": -5.59, "rev-vdW-DF2": -4.33, "RPBE+D3(0)": -3.93}}, "agreement": {"barrier_from_above": "The 4 functionals span 0.000 eV, and agree on the sign.", "binding_energy": "The 4 functionals span 1.64 eV (27% of r²SCAN+rVV10's value), and agree on the sign.", "top_over_the_free_atom": "The 4 functionals span 1.74 eV (29% of r²SCAN+rVV10's value), and agree on the sign."}, "landing_from_above": {"height_A": 0.2, "nearest_neighbours_A": {"N": [1.78, 1.83]}, "moment_in_the_guest's_paw_sphere_muB": 0.33, "guest_bader_charge_e": 1.23, "largest_move_of_a_sheet_atom_A": 0.56, "sheet_bonds_opened": ["N–N from 1.76 to 2.65 Å"], "cell_moment_muB": {"r²SCAN+rVV10": 0.0, "HSE06+D3(BJ)": 0.0, "rev-vdW-DF2": 2.0, "RPBE+D3(0)": 0.0}, "largest_opposed_moments_in_the_atoms'_spheres_muB": {"r²SCAN+rVV10": [0.55, -0.54], "HSE06+D3(BJ)": [0.57, -0.57], "rev-vdW-DF2": [0.47, -0.19], "RPBE+D3(0)": [0.46, -0.35]}, "gap_between_the_cells_levels_at_Γ_eV": {"r²SCAN+rVV10": 0.68, "HSE06+D3(BJ)": 1.49}}, "deepest_minimum": {"height_A": -0.24, "nearest_neighbours_A": {"N": [1.78, 1.82]}, "moment_in_the_guest's_paw_sphere_muB": 0.33, "guest_bader_charge_e": 1.23, "largest_move_of_a_sheet_atom_A": 0.55, "sheet_bonds_opened": ["N–N from 1.76 to 2.65 Å"], "cell_moment_muB": {"r²SCAN+rVV10": 2.0, "HSE06+D3(BJ)": 2.0, "rev-vdW-DF2": 2.0, "RPBE+D3(0)": 2.0}, "largest_opposed_moments_in_the_atoms'_spheres_muB": {"r²SCAN+rVV10": [0.57, -0.47], "HSE06+D3(BJ)": [0.59, -0.54], "rev-vdW-DF2": [0.46, -0.16], "RPBE+D3(0)": [0.47, -0.22]}, "gap_between_the_cells_levels_at_Γ_eV": {"r²SCAN+rVV10": 0.71, "HSE06+D3(BJ)": 1.41}}, "top_of_the_path": {"height_A": 0.2, "nearest_neighbours_A": {"N": [1.78, 1.83]}, "moment_in_the_guest's_paw_sphere_muB": 0.33, "guest_bader_charge_e": 1.23, "largest_move_of_a_sheet_atom_A": 0.56, "sheet_bonds_opened": ["N–N from 1.76 to 2.65 Å"], "cell_moment_muB": {"r²SCAN+rVV10": 0.0, "HSE06+D3(BJ)": 0.0, "rev-vdW-DF2": 2.0, "RPBE+D3(0)": 0.0}, "largest_opposed_moments_in_the_atoms'_spheres_muB": {"r²SCAN+rVV10": [0.55, -0.54], "HSE06+D3(BJ)": [0.57, -0.57], "rev-vdW-DF2": [0.47, -0.19], "RPBE+D3(0)": [0.46, -0.35]}, "gap_between_the_cells_levels_at_Γ_eV": {"r²SCAN+rVV10": 0.68, "HSE06+D3(BJ)": 1.49}, "energy_of_deforming_the_sheet_alone_eV": 0.96}, "held_in_the_widest_channel": {"about": "In r²SCAN+rVV10 on the quicker settings, with the atom held at the height at which that is narrowest, and all else roughly relaxed on a spring. It needn't be a minimum or a saddle.", "over_the_free_atom_eV": -3.24}, "path": {"about": "From above to below, in r²SCAN+rVV10 on the quicker settings. Energies count from the landing from above, and the images' include the smearing's entropy. Images are only roughly relaxed, on springs, and can lie a few per cent over a saddle. Of two humps in a hop that mirror each other only one was climbed.", "steps": [{"minimum_eV": 0.0, "height_A": 0.2, "nearest_neighbours_A": {"N": [1.78, 1.83]}}, {"hop": "climbed", "top_eV": "at one of its ends", "images_height_A": [0.2, 0.07, -0.07, -0.07, -0.2], "images_eV": [0.0, 0.01, 0.01, 0.01, 0.0], "images_cell_moment_muB": [0.0, 0.0, 2.0, 0.0, 0.0]}, {"minimum_eV": 0.0, "height_A": -0.2, "nearest_neighbours_A": {"N": [1.78, 1.83]}}], "crosses_this_far_from_the_axis_A": 0.9}, "structures": {"about": "Cartesian positions in Å, from r²SCAN+rVV10, of the guest and then of 24 of the sheet's atoms about its way.", "cell": [[14.99, 0.0, 0.0], [-7.495, 12.982, 0.0], [0.0, 0.0, 14.0]], "empty": ["B -2.51 2.80 0.00", "N -1.39 1.83 0.00", "B 1.17 -3.57 0.00", "N 2.44 -4.28 0.00", "N 0.88 -2.12 0.00", "N 2.28 0.29 0.00", "B 0.00 2.40 0.00", "N 1.39 1.83 0.00", "N 0.00 4.06 0.00", "B 3.66 -3.51 0.00", "B 2.08 -1.20 0.00", "N 3.52 -2.03 0.00", "B 3.68 0.77 0.00", "B 2.51 2.80 0.00", "N 3.78 2.18 0.00", "N -2.44 -4.28 0.00", "N -3.52 -2.03 0.00", "B -3.67 0.77 0.00", "N -2.28 0.29 0.00", "N -3.78 2.18 0.00", "B -1.17 -3.57 0.00", "N 0.00 -4.37 0.00", "B -2.08 -1.20 0.00", "N -0.88 -2.12 0.00"], "landing_from_above": ["Se 0.08 -0.93 0.23", "B -2.53 2.87 0.10", "N -1.28 2.23 0.27", "B 1.26 -3.61 0.09", "N 2.51 -4.32 0.06", "N 1.35 -2.17 0.09", "N 2.50 -0.02 0.02", "B 0.00 2.80 0.01", "N 1.26 2.23 -0.23", "N -0.01 4.30 0.04", "B 3.77 -3.61 0.03", "B 2.60 -1.40 0.03", "N 3.80 -2.18 0.00", "B 3.71 0.71 -0.03", "B 2.51 2.86 -0.11", "N 3.76 2.16 -0.07", "N -2.49 -4.31 0.06", "N -3.77 -2.16 -0.04", "B -3.77 0.75 -0.11", "N -2.59 -0.03 -0.28", "N -3.77 2.18 -0.01", "B -1.25 -3.59 0.11", "N 0.00 -4.30 0.12", "B -2.54 -1.42 -0.03", "N -1.30 -2.14 0.13"], "deepest_minimum": ["Se -0.06 -0.94 -0.29", "B -2.52 2.86 0.04", "N -1.26 2.22 0.03", "B 1.25 -3.60 -0.12", "N 2.49 -4.31 -0.06", "N 1.30 -2.14 -0.14", "N 2.57 -0.02 0.26", "B 0.00 2.80 -0.08", "N 1.29 2.23 -0.31", "N 0.01 4.30 -0.08", "B 3.76 -3.61 0.00", "B 2.54 -1.42 0.03", "N 3.77 -2.16 0.05", "B 3.76 0.75 0.14", "B 2.53 2.87 -0.09", "N 3.77 2.17 0.05", "N -2.51 -4.32 -0.07", "N -3.80 -2.18 0.00", "B -3.71 0.71 0.05", "N -2.51 -0.02 0.00", "N -3.76 2.16 0.06", "B -1.26 -3.61 -0.11", "N 0.00 -4.30 -0.13", "B -2.59 -1.40 -0.03", "N -1.35 -2.17 -0.12"], "top_of_the_path": ["Se 0.08 -0.93 0.23", "B -2.53 2.87 0.10", "N -1.28 2.23 0.27", "B 1.26 -3.61 0.09", "N 2.51 -4.32 0.06", "N 1.35 -2.17 0.09", "N 2.50 -0.02 0.02", "B 0.00 2.80 0.01", "N 1.26 2.23 -0.23", "N -0.01 4.30 0.04", "B 3.77 -3.61 0.03", "B 2.60 -1.40 0.03", "N 3.80 -2.18 0.00", "B 3.71 0.71 -0.03", "B 2.51 2.86 -0.11", "N 3.76 2.16 -0.07", "N -2.49 -4.31 0.06", "N -3.77 -2.16 -0.04", "B -3.77 0.75 -0.11", "N -2.59 -0.03 -0.28", "N -3.77 2.18 -0.01", "B -1.25 -3.59 0.11", "N 0.00 -4.30 0.12", "B -2.54 -1.42 -0.03", "N -1.30 -2.14 0.13"]}, "run_times": ["r²SCAN+rVV10 relaxations of the perfect sheet's unit in VASP, at eight lattice constants (2 atoms): 412 s on 8 vCPUs (AMD EPYC).", "r²SCAN+rVV10 relaxation in VASP, with any trials of other spin states, 7 runs (68 to 69 atoms): 236 to 21,137 s each on 16 vCPUs (AMD EPYC, Intel Xeon).", "a search for resting places and paths, by the learned potential PET-MAD-S 1.6 (69 atoms): 110 s on 8 vCPUs (Intel Xeon).", "r²SCAN+rVV10 relaxation of one image across its path, in VASP, 4 runs (69 atoms): 1,560 to 8,033 s each on 16 vCPUs (AMD EPYC, Intel Xeon).", "r²SCAN+rVV10 search for the lowest crossing of two spin states, in VASP (69 atoms): 3,315 s on 16 vCPUs (AMD EPYC).", "single points in VASP, with any trials of other spin states, by r²SCAN+rVV10, rev-vdW-DF2, RPBE+D3(0), 3 runs (68 to 69 atoms): 485 to 4,616 s each on 16 vCPUs (AMD EPYC, Intel Xeon).", "single points in VASP, with any trials of other spin states, by r²SCAN+rVV10, HSE06+D3(BJ), 3 runs (68 to 69 atoms): 262 to 2,540 s each on 32 vCPUs (Intel Xeon).", "single points in VASP, with any trials of other spin states, by r²SCAN+rVV10 (68 atoms): 5,894 s on 16 vCPUs (AMD EPYC).", "single points in VASP, with any trials of other spin states, by r²SCAN+rVV10, rev-vdW-DF2, RPBE+D3(0) (1 atoms): 380 s on 8 vCPUs (AMD EPYC).", "single points in VASP, with any trials of other spin states, by r²SCAN+rVV10, HSE06+D3(BJ) (1 atoms): 263 s on 8 vCPUs (AMD EPYC).", "single points in VASP, with any trials of other spin states, by r²SCAN+rVV10 (1 atoms): 141 s on 8 vCPUs (AMD EPYC)."]}